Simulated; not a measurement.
{"formula": "W3MoSe4S4", "space_group": "P-6m2", "property": "band gap", "method": {"name": "HSE06, without phonons or spin–orbit coupling, but for the values that name the coupling", "program": "dft", "known_error": "In our tests on 27 semiconductors to which it gave under 1 eV, HSE06 missed the measured gap by 0.2 eV on average."}, "notes": ["The change that spin–orbit coupling makes to the gap is from HSE06 made self-consistent with it.", "In our tests on 16 gaps under 4 eV, HSE06 with the coupling was 0.2 eV narrower than measured on average, and it can be 1 eV narrower in an ionic crystal."], "caution": "The crystal's structure or ground state is in some doubt; see the notes after the results.", "values": {"band_gap_eV": 0.85, "gap_type": "indirect", "valence_top_at": "Γ", "conduction_bottom_at": "H", "least_direct_gap_eV": 0.9, "least_direct_gap_at": "K", "band_gap_with_spin_orbit_eV": 0.6, "gap_type_with_spin_orbit": "direct, or nearly so", "least_direct_gap_with_spin_orbit_eV": 0.6}, "structure": {"cell": {"a": 3.234, "c": 25.606}, "sites": [["W", "1a", 0, 0, 0], ["W", "2h", "1/3", "2/3", 0.2504], ["Mo", "1b", 0, 0, 0.5], ["Se", "2g", 0, 0, 0.1844], ["Se", "2g", 0, 0, 0.3164], ["S", "2h", "1/3", "2/3", 0.0602], ["S", "2h", "1/3", "2/3", 0.44]], "relaxed_in": "r²SCAN+rVV10", "starting_structure": "a calculated one from the Alexandria database"}, "ground_state": {"method": "r²SCAN+rVV10", "program": "dft", "energy_above_hull_meV_per_atom": 29, "band_gap_eV": 0.55, "band_gap_with_spin_orbit_eV": 0.43, "magnetic_order": "none"}, "notes_on_the_results": {"notes": ["The remaining notes are on the crystal's structure and ground state.", "The crystal's relaxation moved far from the starting structure.", "The crystal's relaxation began in space group P3m1 with 12 atoms in the primitive cell, and ended within 0.03 Å of the higher symmetry of space group P-6m2.", "Another structure of this formula, one from the Materials Project in space group P3m1, lies 15 meV per atom below the crystal."]}, "run_times": {"this_property": ["HSE06 single point with band energies, 2 runs (12 atoms): 28 s (25 k-points, bands at 2 k-points) and 1.7 min (162 k-points, bands at 1 k-point) on 16 vCPUs (Intel Xeon).", "HSE06 single point (12 atoms, 162 k-points): 78 s on 16 vCPUs (Intel Xeon).", "HSE06+SOC single point with band energies (12 atoms, 25 k-points, bands at 2 k-points): 3.5 min on 16 vCPUs (Intel Xeon).", "Together these used 1.8 vCPU-hours."]}}